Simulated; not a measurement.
{"formula": "Dy4Si3S12", "space_group": "P2_1/c", "property": "band gap", "method": {"name": "HSE06, without phonons or spin–orbit coupling", "program": "our DFT code", "known_error": "In our tests on six semiconductors with 4f electrons in the core, HSE06's gap was narrower than the measured one, mostly an edge of absorption, by 0.35 eV on average and by up to 0.6."}, "notes": ["Real 4f levels can lie within the gap, and absorb light below it.", "Coordinates of k are in the reciprocal axes of the conventional cell.", "The remaining notes are on the crystal's structure and ground state.", "Dy is calculated as trivalent, with its 4f electrons held in the core, so their moment and levels are left out. Its PAW file is pslibrary's, regenerated with an added f projector that was set by agreement with VASP."], "caution": "The crystal's structure or ground state is in some doubt; see the notes after the results.", "values": {"band_gap_eV": 3.29, "gap_type": "indirect", "valence_top_at": "zone-boundary point k = (0, 0.5, 0)", "conduction_bottom_at": "Γ", "least_direct_gap_eV": 3.38, "least_direct_gap_at": "Γ"}, "structure": {"cell": {"a": 9.871, "b": 11.021, "c": 17.142, "beta": 110.85}, "sites": [["Dy", "4e", 0.0163, 0.0175, 0.1254], ["Dy", "4e", 0.1047, 0.6255, 0.1335], ["Dy", "4e", 0.3153, 0.6504, 0.9411], ["Dy", "4e", 0.4701, 0.2372, 0.2898], ["Si", "4e", 0.0252, 0.2155, 0.7331], ["Si", "4e", 0.2576, 0.6192, 0.56], ["Si", "4e", 0.3988, 0.0514, 0.6183], ["S", "4e", 0.0657, 0.543, 0.8138], ["S", "4e", 0.097, 0.742, 0.4869], ["S", "4e", 0.106, 0.2117, 0.8641], ["S", "4e", 0.1575, 0.6644, 0.3136], ["S", "4e", 0.1832, 0.0557, 0.0265], ["S", "4e", 0.1887, 0.22, 0.1918], ["S", "4e", 0.1919, 0.0242, 0.5256], ["S", "4e", 0.2647, 0.6526, 0.684], ["S", "4e", 0.3816, 0.5241, 0.2293], ["S", "4e", 0.4463, 0.064, 0.4064], ["S", "4e", 0.4592, 0.6572, 0.553], ["S", "4e", 0.4789, 0.2282, 0.6279]], "relaxed_in": "r²SCAN", "starting_structure": "a measured one from the Crystallography Open Database"}, "ground_state": {"method": "r²SCAN", "program": "our DFT code", "energy_above_hull_meV_per_atom": 0, "band_gap_eV": 2.69, "magnetic_order_without_4f_moments": "none"}, "notes_on_the_results": {"notes": ["At their nearest, the two edges' k-points lie 0.29 Å⁻¹ apart.", "The remaining notes are on the crystal's structure and ground state.", "Learned potentials relaxed some other structures of this formula and put them higher, and DFT didn't calculate them, so one may still be lower."]}, "run_times": {"this_property": ["Our DFT code, HSE06 single point with band energies (76 atoms, 4 k-points, bands at 6 k-points): 1.9 h on 32 vCPUs (Intel Xeon)."]}}